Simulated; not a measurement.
{"material": "amorphous SiO₂/largely crystalline HfO₂ with an oxide layer of Ge, at 10.9×10¹⁴ cations/cm²", "family": "thinner and thicker dipole layers between amorphous silica and largely crystalline hafnia", "design": {"dopant": "Ge", "codopant": null, "share": 50, "cations": 12}, "added_cations_1e14_per_cm2": {"Ge": 10.88}, "method": "Learned potentials made this structure. NEP89 quenched the two films, and PET-MAD relaxed them, and then, with every mass set to 25 u, melted the middle of the stack at 5000 K, held it at 3200 K for 4.5 ps, cooled it to 1400 K in 9 ps and then to 100 K, and relaxed it. r²SCAN at 500 eV (PAW, Γ point, dipole correction) then relaxed it for up to 12 steps, towards 0.12 eV/Å. Atoms tagged 0 stayed where the potentials put them, and those tagged 2 moved as one body. The undoped stacks' and crystalline oxides' values were calculated beforehand in the DFT code, with the same PAW files. A threshold shift is the vacuum step of a blank, which is the same stack with a layer of HfO₂, less this stack's. The blank's layer has as many cations as this one. What HSE06 adds to the blank is taken from a blank with eight. No cell was tested for whether bonds still join the silica to the hafnia.", "check_against_measurements": "At this dose the method failed its check. With La, Al and Y, mean shifts from the blank were 0.37 V off, where predicting no shift gives 0.29, though the three came out in the measured order. From the stack with no layer, which wasn't the check's zero, they were 0.20 V off. The measured values were interpolated or scaled from other doses, and the other elements and quantities are unchecked at this one. No measured shift was compared for Ge.", "limits": "There is no silicon channel, gate metal or fixed charge, and the layer was put at the interface by hand. The potentials have no explicit long-range electrostatics. PET-MAD's energies favour large dipoles more than r²SCAN's do, so it probably exaggerates differences between layers. The slab's free faces can set its gap. The melt's height is fixed by an assumed volume for each oxide, which the added thickness mostly repeats.", "note": "This is one small glass. Its step scatters from glass to glass by 0.6 to 1.2 V, depending on the layer, so only the mean of many is a prediction. A state's shares are as the DFT code divides it among the atoms, and another division would give other shares.", "zero_of_the_shifts": "The blank only adds HfO₂ to HfO₂, which should shift nothing, yet its vacuum step lies 0.41 ± 0.05 V from that of the stack with no layer, for an unknown cause. So the zero of these shifts is unsure by about that much, and those from the blank were mostly more negative than the measured ones. This layer's mean shift is negative from the blank and positive from the stack with no layer, so the calculation doesn't show which way it moves a threshold.", "threshold_shift_of_all_cells_V": {"mean": -0.323, "standard_error": 0.074, "cells": 127, "mean_from_the_stack_with_no_layer": 0.088}, "r2SCAN": {"vacuum_step_hafnia_less_silica_eV": -1.206, "slab_gap_eV": 3.663, "highest_filled_state_shares": {"Si": 0.0, "O": 0.96, "Hf": 0.04, "Ge": 0.0}, "lowest_empty_state_shares": {"Si": 0.0, "O": 0.54, "Hf": 0.25, "Ge": 0.21}, "threshold_shift_V": -0.399, "largest_force_left_eV_per_angstrom": 0.089, "dopants": {"Ge": {"effective_coordination_number": 4.11, "oxygen_bond_angstrom": 1.77, "share_of_its_oxygens_on_Si": 0.29, "share_of_its_oxygens_on_Hf": 0.62}}, "Si_O_Si_bridges": 41, "oxygens_on_one_Si": 14, "O_O_bonds": 0}, "structure_from_the_learned_potentials": {"cell_angstrom": [10.5, 10.5, 30.0], "elements": "Si Si Si O Si O Si O O O O Si Si Si Si O O Si O Si Si O O Si O Si O O Si O O Si O Si O Si Si O Si Si Si O O O O O O O O Si O O O O Si O O O O O O O O O O O O O O O O O O Hf Hf O O O O O O O O O Hf O O O O O O O O Hf O O O Hf O Hf O O Hf O Hf Hf Hf O O O Hf O O Hf Hf O O Hf O O Hf Hf O O O Hf Hf O O Hf Hf O Hf O O O O Hf Hf O O Hf O O O O O Ge O O Ge O O Ge O Ge O O O Ge Ge O O Ge O O Ge Ge O Ge O Ge O O O O O O O Ge", "tags": "101111000111011101011101101001101000010001110000010101001001000001010111211112112111222122212111221211221122222222112222112121111211212112121221111111111111111111111111111111111111", "positions_angstrom": [[2.959, 7.092, 10.893], [4.583, 10.281, 5.942], [5.633, 6.088, 10.888], [0.137, 0.229, 11.532], [0.337, 8.338, 14.643], [8.278, 3.872, 9.906], [7.96, 3.932, 8.328], [3.571, 0.845, 5.185], [2.392, 4.998, 7.447], [1.858, 3.657, 12.705], [6.091, 6.859, 9.534], [5.909, 6.853, 13.577], [2.43, 1.911, 5.702], [4.643, 1.355, 12.632], [4.426, 3.3, 10.149], [3.113, 0.556, 9.67], [4.439, 0.126, 7.545], [1.757, 4.421, 11.289], [9.932, 1.533, 7.201], [9.246, 4.782, 10.826], [9.392, 10.114, 10.674], [4.404, 6.924, 11.536], [4.771, 2.489, 8.723], [3.59, 9.998, 10.82], [5.316, 4.605, 10.347], [3.667, 1.329, 8.347], [3.229, 6.498, 9.416], [2.744, 3.464, 5.273], [8.448, 7.494, 6.499], [6.059, 8.448, 13.229], [4.806, 2.343, 11.376], [3.612, 7.319, 6.23], [1.959, 6.022, 11.601], [7.721, 10.218, 5.761], [0.664, 5.128, 5.581], [2.115, 6.365, 8.278], [6.062, 6.389, 7.968], [9.673, 7.21, 14.728], [2.249, 4.91, 5.822], [8.604, 1.15, 8.055], [9.87, 1.815, 5.597], [2.85, 3.753, 10.273], [9.995, 8.749, 10.049], [9.054, 6.305, 10.242], [9.361, 3.34, 5.26], [0.924, 1.578, 5.132], [7.606, 2.42, 7.87], [9.434, 7.773, 7.777], [8.337, 8.736, 5.459], [9.864, 7.35, 9.28], [4.711, 6.505, 7.108], [5.195, 9.623, 10.7], [7.852, 10.403, 7.374], [8.479, 5.705, 16.756], [9.651, 4.77, 6.003], [9.295, 4.494, 7.576], [0.737, 6.54, 9.047], [6.132, 10.405, 5.416], [3.072, 6.178, 5.173], [10.119, 4.258, 14.764], [4.128, 8.732, 5.643], [7.008, 7.414, 7.193], [8.808, 6.131, 5.669], [6.715, 4.896, 7.958], [2.352, 7.602, 7.239], [1.666, 7.681, 14.049], [8.712, 0.802, 5.018], [3.469, 0.277, 12.246], [2.51, 1.845, 7.329], [8.994, 0.723, 9.554], [6.516, 6.059, 12.245], [0.276, 4.244, 10.685], [8.585, 1.746, 24.909], [2.773, 7.56, 20.581], [2.713, 6.379, 15.153], [10.026, 5.368, 21.242], [1.738, 9.159, 20.914], [8.555, 3.497, 22.954], [8.603, 0.457, 18.699], [6.34, 6.362, 17.718], [0.9, 8.732, 24.982], [4.492, 8.613, 21.326], [5.528, 3.764, 19.343], [5.93, 5.246, 21.492], [4.709, 5.234, 23.439], [8.588, 8.739, 24.918], [8.552, 10.486, 22.962], [7.996, 4.017, 19.644], [5.829, 3.488, 23.142], [3.339, 1.739, 24.921], [8.558, 6.996, 22.953], [10.477, 0.978, 20.533], [0.585, 6.991, 23.153], [3.757, 2.805, 19.669], [2.814, 3.996, 15.226], [7.949, 6.771, 20.113], [3.34, 8.73, 24.909], [7.299, 6.988, 24.535], [1.06, 10.304, 18.267], [9.965, 5.243, 23.44], [7.965, 1.722, 20.819], [6.961, 6.51, 14.775], [7.293, 3.492, 24.535], [3.306, 6.968, 22.961], [6.174, 7.125, 20.866], [8.682, 10.137, 20.622], [9.965, 8.738, 23.452], [3.299, 10.491, 22.964], [3.3, 3.479, 22.955], [3.338, 5.226, 24.915], [9.965, 1.74, 23.447], [0.898, 1.74, 24.977], [0.895, 5.24, 24.973], [7.296, 10.49, 24.543], [9.557, 9.758, 17.365], [0.219, 3.569, 19.113], [0.577, 3.49, 23.156], [2.05, 10.486, 24.552], [6.149, 8.736, 24.966], [0.578, 10.487, 23.169], [6.665, 3.383, 21.082], [6.948, 4.42, 17.88], [6.144, 5.239, 24.964], [8.277, 8.546, 16.625], [8.585, 5.247, 24.906], [4.49, 7.352, 17.785], [5.162, 10.411, 20.4], [5.684, 8.389, 16.41], [2.965, 0.94, 20.11], [2.048, 6.982, 24.546], [5.297, 10.353, 17.163], [6.878, 9.366, 20.837], [4.708, 1.74, 23.445], [4.493, 6.659, 19.759], [6.146, 1.745, 24.968], [5.638, 3.697, 16.557], [3.708, 5.625, 16.97], [4.716, 8.734, 23.442], [9.124, 2.388, 19.235], [5.824, 10.489, 23.158], [9.44, 1.935, 13.074], [2.049, 3.486, 24.544], [5.831, 6.984, 23.144], [2.767, 8.279, 18.67], [5.265, 1.088, 18.79], [5.269, 9.084, 18.804], [1.02, 5.959, 16.279], [7.927, 1.815, 15.933], [3.184, 2.886, 17.807], [2.523, 4.326, 20.369], [9.661, 7.196, 20.295], [10.224, 9.621, 13.889], [9.52, 8.63, 19.129], [2.48, 2.732, 14.024], [3.378, 10.489, 16.755], [6.388, 9.652, 12.031], [1.447, 1.336, 14.207], [9.333, 0.804, 16.044], [0.68, 8.969, 16.204], [9.916, 5.741, 15.704], [7.18, 7.25, 16.339], [0.936, 6.601, 19.776], [9.742, 8.578, 21.44], [2.207, 9.266, 17.196], [8.193, 2.836, 17.407], [4.122, 2.153, 13.932], [3.93, 3.915, 16.649], [1.431, 0.111, 20.013], [8.771, 4.598, 12.36], [8.983, 3.495, 13.683], [6.062, 0.643, 12.895], [0.85, 4.79, 20.161], [4.444, 6.4, 14.126], [7.632, 3.025, 14.685], [2.625, 8.678, 10.849], [8.045, 9.708, 11.505], [6.506, 0.86, 16.035], [5.126, 1.928, 21.253], [3.114, 7.957, 16.298], [0.126, 0.681, 13.228]]}, "structure_after_r2SCAN": {"cell_angstrom": [10.5, 10.5, 30.0], "elements": "Si Si Si O Si O Si O O O O Si Si Si Si O O Si O Si Si O O Si O Si O O Si O O Si O Si O Si Si O Si Si Si O O O O O O O O Si O O O O Si O O O O O O O O O O O O O O O O O O Hf Hf O O O O O O O O O Hf O O O O O O O O Hf O O O Hf O Hf O O Hf O Hf Hf Hf O O O Hf O O Hf Hf O O Hf O O Hf Hf O O O Hf Hf O O Hf Hf O Hf O O O O Hf Hf O O Hf O O O O O Ge O O Ge O O Ge O Ge O O O Ge Ge O O Ge O O Ge Ge O Ge O Ge O O O O O O O Ge", "tags": "101111000111011101011101101001101000010001110000010101001001000001010111211112112111222122212111221211221122222222112222112121111211212112121221111111111111111111111111111111111111", "positions_angstrom": [[2.978, 7.124, 10.882], [4.583, 10.281, 5.942], [5.658, 6.103, 10.912], [0.154, 0.311, 11.549], [0.409, 8.536, 14.69], [8.299, 3.898, 9.907], [7.96, 3.932, 8.328], [3.571, 0.845, 5.185], [2.392, 4.998, 7.447], [1.894, 3.772, 12.74], [6.092, 6.861, 9.538], [5.97, 6.957, 13.6], [2.43, 1.911, 5.702], [4.665, 1.404, 12.641], [4.439, 3.324, 10.144], [3.12, 0.578, 9.681], [4.439, 0.126, 7.545], [1.775, 4.481, 11.297], [9.932, 1.533, 7.201], [9.27, 4.829, 10.809], [9.426, 10.165, 10.688], [4.407, 6.911, 11.545], [4.771, 2.489, 8.723], [3.624, 10.039, 10.836], [5.36, 4.608, 10.386], [3.667, 1.329, 8.347], [3.236, 6.516, 9.409], [2.744, 3.464, 5.273], [8.448, 7.494, 6.499], [6.071, 8.533, 13.199], [4.812, 2.345, 11.353], [3.612, 7.319, 6.23], [1.948, 6.088, 11.591], [7.721, 10.218, 5.761], [0.664, 5.128, 5.581], [2.115, 6.365, 8.278], [6.062, 6.389, 7.968], [9.766, 7.39, 14.751], [2.249, 4.91, 5.822], [8.604, 1.15, 8.055], [9.87, 1.815, 5.597], [2.873, 3.806, 10.293], [10.02, 8.796, 10.052], [9.06, 6.346, 10.223], [9.361, 3.34, 5.26], [0.924, 1.578, 5.132], [7.606, 2.42, 7.87], [9.434, 7.773, 7.777], [8.337, 8.736, 5.459], [9.882, 7.394, 9.281], [4.711, 6.505, 7.108], [5.231, 9.687, 10.698], [7.852, 10.403, 7.374], [8.569, 5.935, 16.793], [9.651, 4.77, 6.003], [9.295, 4.494, 7.576], [0.744, 6.565, 9.046], [6.132, 10.405, 5.416], [3.072, 6.178, 5.173], [10.19, 4.458, 14.768], [4.128, 8.732, 5.643], [7.008, 7.414, 7.193], [8.808, 6.131, 5.669], [6.715, 4.896, 7.958], [2.352, 7.602, 7.239], [1.752, 7.9, 14.097], [8.712, 0.802, 5.018], [3.501, 0.307, 12.271], [2.51, 1.845, 7.329], [9.002, 0.75, 9.556], [6.543, 6.128, 12.273], [0.297, 4.278, 10.688], [8.557, 2.053, 24.982], [2.832, 7.827, 20.607], [2.794, 6.604, 15.202], [10.055, 5.66, 21.325], [1.788, 9.419, 20.939], [8.526, 3.803, 23.028], [8.67, 0.744, 18.729], [6.427, 6.601, 17.747], [0.872, 9.039, 25.056], [4.509, 8.909, 21.391], [5.564, 4.051, 19.438], [6.037, 5.546, 21.578], [4.681, 5.541, 23.512], [8.56, 9.045, 24.992], [8.524, 10.792, 23.036], [8.041, 4.278, 19.705], [5.801, 3.794, 23.216], [3.311, 2.045, 24.994], [8.529, 7.303, 23.027], [10.537, 1.247, 20.562], [0.556, 7.297, 23.227], [3.789, 3.126, 19.771], [2.902, 4.13, 15.262], [7.986, 7.063, 20.151], [3.312, 9.036, 24.982], [7.27, 7.294, 24.608], [1.135, 10.536, 18.304], [9.937, 5.549, 23.514], [8.045, 2.004, 20.888], [7.03, 6.719, 14.816], [7.265, 3.798, 24.608], [3.277, 7.274, 23.034], [6.238, 7.425, 20.967], [8.715, 10.434, 20.659], [9.937, 9.044, 23.525], [3.271, 10.798, 23.038], [3.272, 3.785, 23.028], [3.31, 5.532, 24.988], [9.937, 2.046, 23.52], [0.87, 2.047, 25.051], [0.867, 5.547, 25.046], [7.268, 10.796, 24.616], [9.632, 10.018, 17.404], [0.291, 3.847, 19.22], [0.549, 3.796, 23.23], [2.021, 10.792, 24.626], [6.121, 9.042, 25.04], [0.55, 10.794, 23.242], [6.722, 3.674, 21.165], [7.002, 4.67, 17.951], [6.116, 5.545, 25.038], [8.4, 8.768, 16.638], [8.557, 5.553, 24.979], [4.587, 7.6, 17.826], [5.185, 10.703, 20.453], [5.8, 8.657, 16.495], [3.003, 1.238, 20.165], [2.02, 7.288, 24.619], [5.339, 10.638, 17.234], [6.908, 9.667, 20.879], [4.68, 2.046, 23.518], [4.593, 6.951, 19.824], [6.118, 2.051, 25.041], [5.694, 3.905, 16.651], [3.797, 5.859, 16.995], [4.688, 9.04, 23.516], [9.19, 2.666, 19.296], [5.796, 10.795, 23.232], [9.523, 2.112, 13.076], [2.021, 3.792, 24.617], [5.802, 7.291, 23.218], [2.814, 8.48, 18.691], [5.32, 1.382, 18.854], [5.258, 9.379, 18.858], [1.111, 6.126, 16.296], [8.013, 2.071, 16.003], [3.214, 3.199, 17.919], [2.574, 4.705, 20.453], [9.689, 7.51, 20.341], [10.261, 9.81, 13.954], [9.552, 8.934, 19.183], [2.549, 2.869, 14.057], [3.428, 10.737, 16.802], [6.425, 9.738, 12.024], [1.511, 1.471, 14.202], [9.425, 1.07, 16.093], [0.748, 9.17, 16.253], [9.995, 5.929, 15.732], [7.272, 7.489, 16.367], [0.946, 6.906, 19.834], [9.75, 8.876, 21.505], [2.279, 9.485, 17.23], [8.276, 3.117, 17.456], [4.171, 2.254, 13.918], [3.987, 4.139, 16.704], [1.485, 0.376, 20.047], [8.814, 4.719, 12.353], [9.06, 3.665, 13.702], [6.095, 0.715, 12.907], [0.88, 5.108, 20.242], [4.516, 6.51, 14.168], [7.71, 3.232, 14.716], [2.675, 8.713, 10.849], [8.087, 9.767, 11.53], [6.604, 1.11, 16.135], [5.156, 2.224, 21.33], [3.216, 8.191, 16.329], [0.174, 0.833, 13.23]]}, "run_times": ["melt and quench of 2 cells with the learned potential PET-MAD, 64 runs (180 atoms): 3,212 to 9,440 s each on 4 vCPUs (AMD EPYC, Intel Xeon).", "r²SCAN relaxation, 128 runs (180 atoms): 86 to 940 s each on 16 vCPUs (AMD EPYC, Intel Xeon).", "HSE06 single point, 4 runs (180 atoms): 495 to 1,134 s each on 16 vCPUs (AMD EPYC)."]}